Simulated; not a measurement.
{"formula": "K2NaRhBr6", "space_group": "P2_1/c", "property": "orbital make-up of the electronic states", "method": {"name": "r²SCAN+rVV10, with Löwdin's projections of the states", "program": "our DFT code", "known_error": "In our tests on 61 crystals, our DFT code and VASP agreed within 0.05 eV on a centre and 1 point on a share nine times in ten, but another choice of orbitals often changes a share by 10 to 60% of itself, and typically moves a centre by 0.1 eV, or by 0.3 for an early metal's d and 0.7 for a metal's p."}, "notes": ["Our DFT code projects the states on free atoms' orbitals, made orthogonal by Löwdin's method, and our own script averages over energy, so counts and shares are approximate.", "A shell's centre is the mean energy of the middle 80% of its filled states, over all its element's atoms, and its marks are the means around their 10% and 90% points. Its count includes its share of the bonds, so a formally empty shell has one too.", "Energies are from the valence-band top, and states are counted down to −12 eV, or −17 for K 3p and Br 4p. A shell may have gaps between its marks, so its centre is a mean and needn't be a level. Weight in a distant band can pull a mark far out, and the centre too.", "The shares of the highest filled and the lowest empty state are means over any states that are degenerate with them. Those within 0.3 eV can differ, since a flatter band nearby can outweigh that state.", "The rest of the states lies in shells that aren't named, such as most elements' outer s, or in no orbital, as between the atoms. Most metals' empty p shells aren't projected on, so their neighbours' counts and shares take in part of that weight.", "These states are calculated without spin–orbit coupling, which would split Br 4p.", "The remaining notes are on the crystal's structure and ground state.", "In our tests on compounds of Rh, Ir, Pd, Pt or Au with oxygen or a halogen, the gap in r²SCAN+rVV10 was typically 30 to 50% narrower than HSE06's, which may itself be too wide."], "structure": {"cell": {"a": 7.248, "b": 7.514, "c": 12.759, "beta": 124.78}, "sites": [["K", "4e", 0.2771, 0.0765, 0.7519], ["Na", "2a", 0, 0, 0], ["Rh", "2d", 0.5, 0, 0.5], ["Br", "4e", 0.1853, 0.0024, 0.2684], ["Br", "4e", 0.2573, 0.6785, 0.0426], ["Br", "4e", 0.3614, 0.217, 0.0362]], "relaxed_in": "r²SCAN+rVV10", "starting_structure": "a calculated one from the Alexandria database"}, "values": {"filled_shells": {"K 3p": {"electrons_per_atom": 6.0, "centre_eV": -12.28, "lower_mark_eV": -12.3, "upper_mark_eV": -12.2}, "Rh 4d": {"electrons_per_atom": 7.8, "centre_eV": -1.88, "lower_mark_eV": -3.8, "upper_mark_eV": -0.1}, "Br 4p": {"electrons_per_atom": 5.5, "centre_eV": -1.91, "lower_mark_eV": -3.7, "upper_mark_eV": -0.6}}, "shares_within_0.3_eV_of_the_valence_band_top_percent": {"Rh 4d": 56, "Br 4p": 43, "the rest": 1}, "shares_within_0.3_eV_of_the_conduction_band_bottom_percent": {"Rh 4d": 49, "Br 4p": 41, "the rest": 10}, "shares_of_the_highest_filled_state_percent": {"Rh 4d": 54, "Br 4p": 45, "the rest": 1}, "shares_of_the_lowest_empty_state_percent": {"Rh 4d": 50, "Br 4p": 36, "the rest": 14}}, "ground_state": {"method": "r²SCAN+rVV10", "program": "our DFT code", "energy_above_hull_meV_per_atom": 24, "magnetic_order": "none"}, "notes_on_the_results": {"notes": ["The highest energy at which K 3p holds most of the states is −12.19 eV, and the next band begins 7.70 eV above that."]}, "run_times": {"this_property": ["Our DFT code, r²SCAN+rVV10 single point with density of states (20 atoms, 48 k-points, 384-point k-mesh for the density of states): 32 s on 16 vCPUs (AMD EPYC)."]}}